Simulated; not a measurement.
{"formula": "Na8ZrSi6O18", "space_group": "R-3m", "property": "relaxed structure and formation energy", "method": {"name": "r²SCAN", "program": "dft", "known_error": "On oxides and halides in our tests, it missed measured formation enthalpies by 0.07 eV per atom and volumes by 1% on average. Its competing phases and elements may have used any of our builds. Put on one zero, their energies agreed within 0.13 meV per atom in nine of ten, but about one magnetic run in fifty ended in another state."}, "notes": ["A learned potential took the relaxation's first steps, and DFT finished it. No distortion of lower symmetry was looked for, except any that an order of spins or orbitals brings, so the crystal may be unstable against one.", "The hull is built from a list of measured and predicted phases of these elements, in the same method. Most of those were relaxed by a learned potential and then loosely by DFT, which in a few left the potential's cell as it was.", "In our tests the cohesive energies of 22 transition metals missed by 0.4 eV per atom on average, and a compound carries its elements' errors in proportion.", "A label such as Na1 counts that element's sites, in the structure's order.", "The formation energy is relative to bcc Na, ω-Zr (lower in r²SCAN than its usual form), diamond Si and O₂ molecules.", "Our list of phases has no other structure of this formula, so none was compared.", "The gap in r²SCAN is typically 20 to 30% too narrow, by our tests."], "structure": {"cell": {"a": 10.298, "c": 13.2}, "sites": [["Na", "6c", 0, 0, 0.2452], ["Na", "9d", 0.5, 0, 0.5], ["Na", "9e", 0.5, 0, 0], ["Zr", "3a", 0, 0, 0], ["Si", "18h", 0.151, 0.849, 0.5686], ["O", "18g", 0.256, 0, 0.5], ["O", "18h", 0.0915, 0.9085, 0.0986], ["O", "18h", 0.112, 0.888, 0.6759]], "relaxed_in": "r²SCAN", "before_relaxation": {"source": "a guess, made by putting other elements into another crystal's structure, and relaxing or resizing it with learned potentials", "space_group": "R-3m", "cell": {"a": 10.294, "c": 13.22}, "sites": [["Na", "6c", 0, 0, 0.2455], ["Na", "9d", 0.5, 0, 0.5], ["Na", "9e", 0.5, 0, 0], ["Zr", "3a", 0, 0, 0], ["Si", "18h", 0.1513, 0.8487, 0.5686], ["O", "18g", 0.2562, 0, 0.5], ["O", "18h", 0.0913, 0.9087, 0.0989], ["O", "18h", 0.1122, 0.8878, 0.6757]]}}, "values": {"formation_energy_eV_per_atom": -2.773, "energy_above_hull_meV_per_atom": 0, "cohesive_energy_eV_per_atom": 5.6, "band_gap_eV": 5.23, "gap_is_direct": true, "least_direct_gap_eV": 5.23, "density_g_per_cm3": 3.01, "volume_Å3_per_atom": 12.24, "magnetic_order": "none", "dimensions_of_bonding": 3, "is_polar": false, "nearest_neighbours_Å": {"Si–O": 1.58, "Zr–O": 2.09, "Na–O": 2.25}, "neighbours": {"Na1": "6 O (3 at 2.25 and 3 at 2.53 Å) [NaO₆ octahedron, uneven bonds, angles 68 to 100°]", "Na2": "8 O (2 at 2.29, 2 at 2.51 and 4 at 2.73 Å) [NaO₈ hexagonal bipyramid]", "Na3": "8 O (4 at 2.63 and 4 at 2.66 Å) [distorted NaO₈ cube]", "Zr": "6 O at 2.09 Å [ZrO₆ octahedron, angles 85 to 95°]", "Si": "4 O (1 at 1.58, 1 at 1.62 and 2 at 1.65 Å) [SiO₄ tetrahedron, angles 104 to 116°]", "O1": "2 Si at 1.65 Å (159° apart) and 3 Na (1 at 2.51 and 2 at 2.66 Å)", "O2": "1 Si at 1.62 Å, 1 Zr at 2.09 Å (Si–O–Zr 141°) and 3 Na (1 at 2.53 and 2 at 2.73 Å)", "O3": "1 Si at 1.58 Å and 4 Na (1 at 2.25, 1 at 2.29 and 2 at 2.63 Å)"}, "shortest_distances_of_other_pairs_Å": {"Na–Si": 3.12, "Na–Na": 3.15, "Na–Zr": 3.24, "Si–Si": 3.25, "Zr–Si": 3.5}, "lowest_mixture_of_other_formulas": [{"formula": "Na2SiO3", "space_group": "Cmc2_1", "share_of_atoms": 0.364, "formation_energy_eV_per_atom": -2.555, "structure_is_from": "the Materials Project"}, {"formula": "Na2ZrSi2O7", "space_group": "P-1", "share_of_atoms": 0.364, "formation_energy_eV_per_atom": -3.004, "structure_is_from": "the Materials Project"}, {"formula": "Na2Si2O5", "space_group": "P2_1/c", "share_of_atoms": 0.273, "formation_energy_eV_per_atom": -2.728, "structure_is_from": "the Materials Project"}], "energy_above_that_mixture_meV_per_atom": -7}, "notes_on_the_results": {"notes": ["Through its 6 O, Na1 shares faces with 3 Na and 1 Zr, edges with 3 Na, and corners with 6 Si. Through its 8 O, Na2 shares faces with 2 Na, edges with 4 Na, 2 Zr and 4 Si, and corners with 4 Na and 2 Si. Through its 8 O, Na3 shares edges with 6 Na and 6 Si, and corners with 8 Na. Through its 6 O, Zr shares faces with 2 Na, edges with 6 Na, and corners with 6 Si. Through its 4 O, Si shares edges with 5 Na, and corners with 3 Na, 1 Zr and 2 Si (Si–O–Si 159°).", "The relaxed crystal is itself among the listed phases, one built by analogy with a form of Na₈SnSi₆O₁₈.", "No moments survive from a start with parallel spins.", "The band gap is direct, at Γ."]}, "run_times": {"relaxation_and_ground_state": ["The learned potential PET-MAD, first guess at the structure, which DFT may not use (33 atoms): 17 s on 4 vCPUs (AMD EPYC).", "r²SCAN single point (33 atoms, 3×3×3 k-mesh, spin-polarised): 27 s on 4 vCPUs (Intel Xeon).", "r²SCAN single point (33 atoms, 108 k-points): 9 s on 16 vCPUs (Intel Xeon).", "r²SCAN relaxation (33 atoms, 3×3×3 k-mesh, 5 steps): 12 s on 16 vCPUs (Intel Xeon).", "r²SCAN single point with band energies (33 atoms, 3×3×3 k-mesh, bands at 23 k-points): 6 s on 16 vCPUs (AMD EPYC).", "r²SCAN single point with band energies (33 atoms, 3×3×3 k-mesh, bands at 6 k-points): 16 s on 4 vCPUs (Intel Xeon).", "Together these used 11 vCPU-minutes."]}}